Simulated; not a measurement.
{"material": "Zr₂Cu on H-terminated diamond(001)", "family": "contacts to diamond", "design": {"semiconductor": "diamond", "face": "(001)", "contact": "Zr2Cu", "termination": "H"}, "name": "Zr₂Cu on H-terminated diamond(001)", "semiconductor": "diamond", "semiconductor_face": "(001)", "contact": "Zr2Cu", "contact_structure": "relaxed from COD 1524981", "contact_space_group": "I4/mmm", "spin": "none, so any magnetic order is left out", "terminating_element": "H", "segregated_element": null, "method": "Periodic cells of alternating semiconductor and contact, each with two interfaces and its own orientation of the contact, which takes the strain. The learned potential PET-MAD chose each cell's endings and arrangement. Our DFT code then relaxed all but the semiconductor's middle in r²SCAN (PAW, 480 eV). A barrier joins r²SCAN's Fermi level to the bulk's HSE06 band edges through the electrostatic potential in that middle, with spin–orbit coupling in the valence edge. It and the interface energy are means of the cell's two interfaces. The interface energy is against the bulk semiconductor and the strained contact, whose strain energy is the learned potential's, at the chemical potentials given, which are in the middle of any range that is left free, and against the pure element for any added atoms. That with no reservoir has each cell at the potentials that favour it least, of those that the two crystals allow. A relaxation has settled once its forces are under 0.12 eV/Å and the next step promises under 0.03 eV, or once they are under 0.35 eV/Å and two steps have gained under 0.03 eV.", "check_against_measurements": {"summary": "This method failed its comparison with measurements on such contacts. Against published hole barriers of 38 contacts on bare or terminated diamond, it was 0.62 eV off (root mean square), and 0.31 eV too high on average. The difference between two contacts or terminations was 0.66 eV off, which ties with the 0.67 eV of predicting none. Compounds and interface energies are unchecked. That comparison came before terminated faces were made to keep their order, and a rerun of most of those cases was no better. The calculated gap is 5.30 eV, against a measured 5.47 (as quoted by Baumann and Nemanich, Journal of Applied Physics 83, 2072, 1998). So these values are this method's, and aren't known to be a real contact's.", "properties": {}}, "notes": ["with one cell, the barrier is that of the arrangement found, and another search could give a different one", "every interface is clean and at 0 K; the search lets the outer 3 to 4 Å of each crystal mix, which for a reactive metal can take up most or all of the contact, as that may be only 11 Å thick", "the search is short and can miss the lowest arrangement, and the barriers have no image lowering or band bending", "the k-mesh is shifted to leave out the zone's centre, so states at a band's very edge aren't sampled; a negative barrier means that the Fermi level lies in the band, and its size is rough", "VASP supplied the band edges' small steps from the k-mesh to the true extrema, and the spin–orbit shift", "each face has one terminating atom for each of its outer atoms, and the search favoured arrangements that keep that layer on it under the contact"], "electron_barrier_eV": 4.18, "hole_barrier_eV": 1.12, "hse06_band_gap_eV": 5.3, "interface_energy_J_per_m2": 1.76, "interface_energy_with_no_reservoir_J_per_m2": 1.92, "values_are": "means over the cells", "cells_without_a_result": 0, "barrier_standard_error_eV": 0.14, "barrier_standard_error_is": "from the 0.14 eV by which such a contact's cells usually scatter", "chemical_potentials_against_the_elements_eV": {"C": 0.0, "Zr": -0.1, "Cu": -0.2}, "cells": [{"contact_face": "(001)", "contact_strains_percent": [-1.0, -1.0], "area_angstrom2": 50.7, "formula": "C184H16Cu10Zr30", "electron_barrier_eV": 4.18, "hole_barrier_eV": 1.12, "interface_energy_J_per_m2": 1.76, "k_mesh": [4, 4, 1], "largest_force_eV_per_angstrom": 0.121, "relaxation_settled": true, "thickest_mixed_layer_angstrom": 0.0, "contact_atoms": 40, "contact_atoms_over_3.6_angstrom_from_the_semiconductors": 40, "structure_from_the_learned_potential": {"lattice_angstrom": [[5.035, 5.035, 0.0], [-5.035, 5.035, 0.0], [2.124, -2.065, 41.215]], "species": ["Zr", "Zr", "Zr", "Zr", "Zr", "Zr", "Zr", "Zr", "Zr", "Zr", "H", "H", "H", "H", "H", "H", "H", "H", "C", "C", "C", "C", "C", "C", "C", "C", "C", "C", "C", "C", "C", "C", "C", "C", "C", "C", "C", "C", "C", "C", "C", "C", "C", "C", "C", "C", "C", "C", "C", "C", "C", "C", "C", "C", "C", "C", "C", "C", "C", "C", "C", "C", "C", "C", "C", "C", "C", "C", "C", "C", "C", "C", "C", "C", "C", "C", "C", "C", "C", "C", "C", "C", "C", "C", "C", "C", "C", "C", "C", "C", "C", "C", "C", "C", "C", "C", "C", "C", "C", "C", "C", "C", "C", "C", "C", "C", "C", "C", "C", "C", "C", "C", "C", "C", "C", "C", "C", "C", "C", "C", "C", "C", "C", "C", "C", "C", "C", "C", "C", "C", "C", "C", "C", "C", "C", "C", "C", "C", "C", "C", "C", "C", "C", "C", "C", "C", "C", "C", "C", "C", "C", "C", "C", "C", "C", "C", "C", "C", "C", "C", "C", "C", "C", "C", "C", "C", "C", "C", "C", "C", "C", "C", "C", "C", "C", "C", "C", "C", "C", "C", "C", "C", "C", "C", "C", "C", "C", "C", "C", "C", "C", "C", "C", "C", "C", "C", "C", "C", "C", "C", "C", "C", "H", "H", "H", "H", "H", "H", "H", "H", "Zr", "Zr", "Zr", "Zr", "Zr", "Zr", "Zr", "Zr", "Zr", "Zr", "Cu", "Cu", "Cu", "Cu", "Cu", "Zr", "Zr", "Zr", "Zr", "Zr", "Zr", "Zr", "Zr", "Zr", "Zr", "Cu", "Cu", "Cu", "Cu", "Cu"], "cartesian_positions_angstrom": [[-0.948, 2.361, -16.068], [1.066, 8.402, -16.062], [0.061, 5.383, -16.058], [-2.96, 6.39, -16.061], [3.081, 4.374, -16.06], [1.062, 3.363, -14.018], [-0.948, 7.394, -14.01], [-4.977, 5.383, -14.023], [-1.959, 4.369, -14.02], [2.076, 6.387, -14.017], [2.51, 6.27, -10.722], [0.012, 6.281, -10.725], [-2.51, 3.791, -10.733], [0.004, 1.229, -10.733], [0.009, 8.84, -10.727], [2.52, 3.788, -10.721], [-0.003, 3.8, -10.726], [-2.518, 6.262, -10.734], [2.52, 5.836, -9.714], [0.004, 0.804, -9.721], [-2.517, 4.223, -9.724], [0.007, 5.844, -9.72], [2.518, 4.224, -9.716], [0.004, 9.264, -9.717], [0.005, 4.229, -9.717], [-2.514, 5.842, -9.722], [3.783, 6.2, -8.91], [1.264, 6.201, -8.908], [-3.775, 3.866, -8.905], [1.261, 3.865, -8.906], [3.779, 3.871, -8.908], [-1.254, 6.198, -8.909], [-3.775, 6.197, -8.91], [-1.256, 3.869, -8.91], [-1.256, 2.515, -8.098], [-1.257, 7.554, -8.097], [1.259, 7.549, -8.09], [1.261, 2.512, -8.094], [1.26, 5.031, -7.918], [3.78, 5.036, -7.92], [-3.775, 5.035, -7.919], [-1.251, 5.034, -7.918], [2.52, 2.517, -7.169], [-2.512, 2.52, -7.173], [-0.0, 7.548, -7.166], [-0.0, 2.518, -7.17], [2.522, 5.034, -7.067], [-2.513, 5.032, -7.066], [0.002, 0.001, -7.067], [0.003, 5.036, -7.062], [2.521, 6.311, -6.229], [0.0, 1.274, -6.227], [2.521, 3.76, -6.229], [-2.517, 3.757, -6.226], [0.001, 6.306, -6.227], [0.002, 8.797, -6.229], [-2.515, 6.309, -6.227], [0.002, 3.761, -6.226], [-1.257, 1.272, -5.337], [1.26, 1.275, -5.338], [-1.256, 6.307, -5.341], [1.26, 6.31, -5.341], [1.263, 3.756, -5.34], [-1.257, 8.797, -5.339], [1.262, 8.793, -5.338], [-1.259, 3.76, -5.336], [3.777, 5.035, -4.453], [-1.258, 5.037, -4.454], [-3.779, 5.034, -4.456], [1.259, 5.034, -4.458], [-1.259, 7.55, -4.444], [-1.259, 2.514, -4.442], [1.259, 2.517, -4.44], [1.26, 7.55, -4.441], [0.0, 0.0, -3.561], [0.0, 2.518, -3.561], [-2.518, 2.518, -3.561], [-2.518, 5.036, -3.561], [2.518, 2.518, -3.561], [2.518, 5.036, -3.561], [0.0, 5.036, -3.561], [0.0, 7.553, -3.561], [0.0, 1.259, -2.67], [0.0, 3.777, -2.67], [-2.518, 3.777, -2.67], [-2.518, 6.294, -2.67], [2.518, 3.777, -2.67], [2.518, 6.294, -2.67], [0.0, 6.294, -2.67], [0.0, 8.812, -2.67], [-3.777, 3.777, -1.78], [1.259, 1.259, -1.78], [-1.259, 1.259, -1.78], [-1.259, 3.777, -1.78], [-1.259, 6.294, -1.78], [3.777, 3.777, -1.78], [1.259, 3.777, -1.78], [1.259, 6.294, -1.78], [-3.777, 5.036, -0.89], [1.259, 2.518, -0.89], [-1.259, 2.518, -0.89], [-1.259, 5.036, -0.89], [-1.259, 7.553, -0.89], [3.777, 5.036, -0.89], [1.259, 5.036, -0.89], [1.259, 7.553, -0.89], [-2.518, 2.518, 0.0], [-2.518, 5.036, 0.0], [0.0, 0.0, 0.0], [0.0, 2.518, 0.0], [0.0, 5.036, 0.0], [0.0, 7.553, 0.0], [2.518, 2.518, 0.0], [2.518, 5.036, 0.0], [-2.518, 3.777, 0.89], [-2.518, 6.294, 0.89], [0.0, 1.259, 0.89], [0.0, 3.777, 0.89], [0.0, 6.294, 0.89], [0.0, 8.812, 0.89], [2.518, 3.777, 0.89], [2.518, 6.294, 0.89], [-1.259, 1.259, 1.78], [-1.259, 3.777, 1.78], [-3.777, 3.777, 1.78], [1.259, 1.259, 1.78], [1.259, 3.777, 1.78], [1.259, 6.294, 1.78], [-1.259, 6.294, 1.78], [3.777, 3.777, 1.78], [-1.259, 2.518, 2.67], [-1.259, 5.036, 2.67], [-3.777, 5.036, 2.67], [1.259, 2.518, 2.67], [1.259, 5.036, 2.67], [1.259, 7.553, 2.67], [-1.259, 7.553, 2.67], [3.777, 5.036, 2.67], [0.0, 0.0, 3.561], [0.0, 2.518, 3.561], [-2.518, 2.518, 3.561], [-2.518, 5.036, 3.561], [2.518, 2.518, 3.561], [2.518, 5.036, 3.561], [0.0, 5.036, 3.561], [0.0, 7.553, 3.561], [-2.517, 6.296, 4.44], [2.52, 3.776, 4.445], [2.516, 6.294, 4.441], [-2.519, 3.776, 4.442], [0.001, 3.777, 4.45], [-0.002, 1.261, 4.451], [-0.001, 8.812, 4.452], [-0.0, 6.293, 4.451], [-1.273, 3.774, 5.334], [1.272, 3.778, 5.337], [3.76, 6.292, 5.333], [3.764, 3.774, 5.338], [-1.274, 6.293, 5.333], [-3.764, 3.777, 5.335], [-3.762, 6.297, 5.331], [1.272, 6.298, 5.333], [-1.274, 2.514, 6.223], [3.759, 5.034, 6.223], [-1.274, 5.034, 6.226], [-1.275, 7.55, 6.225], [1.276, 2.518, 6.227], [1.274, 5.04, 6.227], [-3.761, 5.039, 6.222], [1.274, 7.554, 6.226], [-0.0, 2.52, 7.063], [-0.001, 5.035, 7.065], [5.035, 5.036, 7.057], [-0.001, 7.55, 7.063], [-2.517, 7.554, 7.169], [2.519, 5.036, 7.168], [-2.518, 2.519, 7.168], [-2.521, 5.035, 7.169], [0.002, 3.778, 7.915], [0.001, 6.292, 7.916], [0.0, 1.259, 7.912], [-0.003, 8.813, 7.909], [2.518, 6.295, 8.092], [2.518, 3.777, 8.089], [-2.516, 3.776, 8.094], [-2.519, 6.295, 8.095], [1.168, 3.775, 8.9], [-1.166, 1.26, 8.9], [1.163, 6.294, 8.903], [-1.168, 8.814, 8.9], [-1.164, 3.777, 8.902], [-1.164, 6.294, 8.904], [1.164, 1.259, 8.904], [1.164, 8.811, 8.9], [4.222, 5.037, 9.71], [0.804, 5.032, 9.708], [-0.804, 2.517, 9.708], [0.804, 7.555, 9.713], [-0.809, 7.556, 9.709], [-0.807, 5.036, 9.71], [0.808, 2.518, 9.71], [-4.231, 5.034, 9.706], [3.774, 5.04, 10.709], [-1.234, 2.521, 10.716], [1.228, 5.037, 10.718], [-1.232, 7.56, 10.72], [1.221, 7.561, 10.728], [-1.24, 5.039, 10.718], [1.238, 2.517, 10.718], [-3.782, 5.034, 10.707], [-3.866, 5.334, 13.963], [-0.851, 4.334, 13.966], [0.159, 7.352, 13.965], [3.178, 6.349, 13.96], [2.173, 3.322, 13.958], [0.167, 2.313, 16.004], [4.195, 4.329, 16.003], [1.174, 5.335, 16.004], [-1.848, 6.344, 16.01], [-2.855, 3.322, 16.011], [0.166, 7.353, 17.761], [-0.837, 4.332, 17.76], [3.189, 6.344, 17.761], [2.18, 3.326, 17.761], [-3.865, 5.338, 17.761], [1.175, 5.335, 19.492], [0.168, 2.314, 19.491], [4.196, 4.327, 19.491], [-1.847, 6.342, 19.491], [-2.853, 3.321, 19.491], [0.17, 7.345, 21.668], [-0.838, 4.324, 21.668], [3.191, 6.338, 21.668], [2.183, 3.316, 21.668], [-3.86, 5.331, 21.667], [4.197, 4.325, 23.38], [-1.844, 6.344, 23.38], [-2.851, 3.32, 23.382], [1.176, 5.334, 23.379], [0.169, 2.316, 23.381]]}, "structure_relaxed_in_r2scan": {"lattice_angstrom": [[5.035, 5.035, 0.0], [-5.035, 5.035, 0.0], [2.127, -2.055, 41.023]], "species": ["Zr", "Zr", "Zr", "Zr", "Zr", "Zr", "Zr", "Zr", "Zr", "Zr", "H", "H", "H", "H", "H", "H", "H", "H", "C", "C", "C", "C", "C", "C", "C", "C", "C", "C", "C", "C", "C", "C", "C", "C", "C", "C", "C", "C", "C", "C", "C", "C", "C", "C", "C", "C", "C", "C", "C", "C", "C", "C", "C", "C", "C", "C", "C", "C", "C", "C", "C", "C", "C", "C", "C", "C", "C", "C", "C", "C", "C", "C", "C", "C", "C", "C", "C", "C", "C", "C", "C", "C", "C", "C", "C", "C", "C", "C", "C", "C", "C", "C", "C", "C", "C", "C", "C", "C", "C", "C", "C", "C", "C", "C", "C", "C", "C", "C", "C", "C", "C", "C", "C", "C", "C", "C", "C", "C", "C", "C", "C", "C", "C", "C", "C", "C", "C", "C", "C", "C", "C", "C", "C", "C", "C", "C", "C", "C", "C", "C", "C", "C", "C", "C", "C", "C", "C", "C", "C", "C", "C", "C", "C", "C", "C", "C", "C", "C", "C", "C", "C", "C", "C", "C", "C", "C", "C", "C", "C", "C", "C", "C", "C", "C", "C", "C", "C", "C", "C", "C", "C", "C", "C", "C", "C", "C", "C", "C", "C", "C", "C", "C", "C", "C", "C", "C", "C", "C", "C", "C", "C", "C", "H", "H", "H", "H", "H", "H", "H", "H", "Zr", "Zr", "Zr", "Zr", "Zr", "Zr", "Zr", "Zr", "Zr", "Zr", "Cu", "Cu", "Cu", "Cu", "Cu", "Zr", "Zr", "Zr", "Zr", "Zr", "Zr", "Zr", "Zr", "Zr", "Zr", "Cu", "Cu", "Cu", "Cu", "Cu"], "cartesian_positions_angstrom": [[-0.955, 2.357, -15.886], [1.057, 8.4, -15.885], [0.053, 5.378, -15.881], [-2.967, 6.385, -15.883], [3.072, 4.372, -15.881], [1.058, 3.362, -13.788], [-0.954, 7.393, -13.79], [-4.982, 5.38, -13.789], [-1.964, 4.369, -13.79], [2.069, 6.389, -13.788], [2.523, 6.276, -10.732], [-0.0, 6.267, -10.731], [-2.518, 3.792, -10.729], [-0.001, 1.247, -10.728], [0.006, 8.831, -10.726], [2.522, 3.802, -10.729], [-0.006, 3.799, -10.728], [-2.52, 6.272, -10.732], [2.517, 5.845, -9.722], [0.002, 0.81, -9.72], [-2.514, 4.226, -9.72], [-0.002, 5.846, -9.718], [2.519, 4.226, -9.717], [0.001, 9.26, -9.716], [-0.0, 4.226, -9.717], [-2.517, 5.846, -9.722], [3.777, 6.204, -8.914], [1.259, 6.203, -8.914], [-3.773, 3.867, -8.911], [1.26, 3.867, -8.912], [3.777, 3.865, -8.91], [-1.261, 6.204, -8.91], [-3.775, 6.202, -8.911], [-1.258, 3.864, -8.91], [-1.258, 2.515, -8.104], [-1.257, 7.553, -8.102], [1.261, 7.552, -8.106], [1.259, 2.517, -8.106], [1.26, 5.035, -7.921], [3.777, 5.035, -7.921], [-3.777, 5.035, -7.919], [-1.257, 5.035, -7.92], [2.518, 2.517, -7.178], [-2.517, 2.517, -7.178], [0.003, 7.552, -7.178], [0.001, 2.518, -7.179], [2.518, 5.034, -7.07], [-2.516, 5.035, -7.07], [-0.0, -0.001, -7.068], [0.001, 5.035, -7.068], [2.518, 6.308, -6.232], [0.0, 1.274, -6.232], [2.518, 3.761, -6.232], [-2.517, 3.761, -6.232], [0.0, 6.308, -6.231], [0.0, 8.795, -6.232], [-2.518, 6.308, -6.232], [0.001, 3.76, -6.231], [-1.258, 1.274, -5.342], [1.259, 1.272, -5.342], [-1.259, 6.309, -5.341], [1.26, 6.308, -5.342], [1.26, 3.762, -5.341], [-1.258, 8.797, -5.342], [1.26, 8.798, -5.342], [-1.259, 3.761, -5.342], [3.776, 5.036, -4.457], [-1.259, 5.034, -4.457], [-3.777, 5.035, -4.455], [1.259, 5.035, -4.456], [-1.259, 7.553, -4.445], [-1.259, 2.517, -4.446], [1.259, 2.517, -4.447], [1.259, 7.553, -4.446], [0.0, 0.0, -3.561], [0.0, 2.518, -3.561], [-2.518, 2.518, -3.561], [-2.518, 5.036, -3.561], [2.518, 2.518, -3.561], [2.518, 5.036, -3.561], [0.0, 5.036, -3.561], [0.0, 7.553, -3.561], [0.0, 1.259, -2.67], [0.0, 3.777, -2.67], [-2.518, 3.777, -2.67], [-2.518, 6.294, -2.67], [2.518, 3.777, -2.67], [2.518, 6.294, -2.67], [0.0, 6.294, -2.67], [0.0, 8.812, -2.67], [-3.777, 3.777, -1.78], [1.259, 1.259, -1.78], [-1.259, 1.259, -1.78], [-1.259, 3.777, -1.78], [-1.259, 6.294, -1.78], [3.777, 3.777, -1.78], [1.259, 3.777, -1.78], [1.259, 6.294, -1.78], [-3.777, 5.036, -0.89], [1.259, 2.518, -0.89], [-1.259, 2.518, -0.89], [-1.259, 5.036, -0.89], [-1.259, 7.553, -0.89], [3.777, 5.036, -0.89], [1.259, 5.036, -0.89], [1.259, 7.553, -0.89], [-2.518, 2.518, 0.0], [-2.518, 5.036, 0.0], [0.0, 0.0, 0.0], [0.0, 2.518, 0.0], [0.0, 5.036, 0.0], [0.0, 7.553, 0.0], [2.518, 2.518, 0.0], [2.518, 5.036, 0.0], [-2.518, 3.777, 0.89], [-2.518, 6.294, 0.89], [0.0, 1.259, 0.89], [0.0, 3.777, 0.89], [0.0, 6.294, 0.89], [0.0, 8.812, 0.89], [2.518, 3.777, 0.89], [2.518, 6.294, 0.89], [-1.259, 1.259, 1.78], [-1.259, 3.777, 1.78], [-3.777, 3.777, 1.78], [1.259, 1.259, 1.78], [1.259, 3.777, 1.78], [1.259, 6.294, 1.78], [-1.259, 6.294, 1.78], [3.777, 3.777, 1.78], [-1.259, 2.518, 2.67], [-1.259, 5.036, 2.67], [-3.777, 5.036, 2.67], [1.259, 2.518, 2.67], [1.259, 5.036, 2.67], [1.259, 7.553, 2.67], [-1.259, 7.553, 2.67], [3.777, 5.036, 2.67], [0.0, 0.0, 3.561], [0.0, 2.518, 3.561], [-2.518, 2.518, 3.561], [-2.518, 5.036, 3.561], [2.518, 2.518, 3.561], [2.518, 5.036, 3.561], [0.0, 5.036, 3.561], [0.0, 7.553, 3.561], [-2.518, 6.294, 4.445], [2.518, 3.777, 4.445], [2.517, 6.294, 4.445], [-2.517, 3.777, 4.445], [-0.001, 3.777, 4.456], [0.0, 1.259, 4.456], [0.0, 8.812, 4.456], [-0.0, 6.294, 4.456], [-1.274, 3.776, 5.341], [1.273, 3.777, 5.34], [3.762, 6.294, 5.34], [3.762, 3.776, 5.34], [-1.273, 6.295, 5.341], [-3.761, 3.777, 5.34], [-3.762, 6.295, 5.341], [1.273, 6.294, 5.341], [-1.274, 2.517, 6.23], [3.763, 5.035, 6.231], [-1.272, 5.036, 6.231], [-1.273, 7.553, 6.231], [1.273, 2.519, 6.231], [1.273, 5.035, 6.231], [-3.762, 5.036, 6.231], [1.274, 7.554, 6.23], [-0.0, 2.519, 7.068], [0.0, 5.036, 7.07], [5.036, 5.036, 7.069], [0.001, 7.552, 7.068], [-2.518, 7.555, 7.177], [2.519, 5.035, 7.177], [-2.518, 2.517, 7.178], [-2.517, 5.036, 7.177], [-0.0, 3.777, 7.92], [0.001, 6.295, 7.92], [0.0, 1.26, 7.92], [0.001, 8.812, 7.919], [2.519, 6.293, 8.104], [2.518, 3.778, 8.105], [-2.517, 3.777, 8.104], [-2.516, 6.296, 8.104], [1.168, 3.777, 8.911], [-1.168, 1.259, 8.912], [1.169, 6.293, 8.911], [-1.168, 8.813, 8.91], [-1.168, 3.777, 8.913], [-1.168, 6.295, 8.912], [1.17, 1.26, 8.911], [1.169, 8.813, 8.912], [4.226, 5.036, 9.72], [0.813, 5.035, 9.722], [-0.81, 2.518, 9.719], [0.81, 7.553, 9.718], [-0.811, 7.555, 9.721], [-0.807, 5.036, 9.719], [0.809, 2.518, 9.718], [-4.226, 5.037, 9.72], [3.803, 5.032, 10.731], [-1.236, 2.522, 10.732], [1.237, 5.038, 10.733], [-1.242, 7.553, 10.731], [1.245, 7.557, 10.727], [-1.241, 5.041, 10.729], [1.231, 2.513, 10.731], [-3.793, 5.033, 10.729], [-3.862, 5.336, 13.827], [-0.848, 4.332, 13.832], [0.165, 7.352, 13.829], [3.183, 6.346, 13.833], [2.177, 3.323, 13.834], [0.162, 2.315, 15.924], [4.192, 4.331, 15.923], [1.168, 5.336, 15.926], [-1.851, 6.346, 15.926], [-2.86, 3.323, 15.927], [0.163, 7.351, 17.658], [-0.843, 4.33, 17.655], [3.185, 6.342, 17.657], [2.178, 3.324, 17.658], [-3.866, 5.336, 17.657], [1.17, 5.337, 19.414], [0.164, 2.316, 19.413], [4.192, 4.33, 19.414], [-1.85, 6.344, 19.414], [-2.857, 3.323, 19.413], [0.164, 7.352, 21.652], [-0.844, 4.33, 21.652], [3.186, 6.345, 21.651], [2.178, 3.323, 21.651], [-3.865, 5.337, 21.652], [4.192, 4.328, 23.406], [-1.849, 6.345, 23.406], [-2.857, 3.322, 23.408], [1.171, 5.336, 23.405], [0.164, 2.316, 23.407]]}}], "notes_on_the_results": {"notes": ["the search could add or remove atoms at the chemical potentials given, as if from a reservoir, and the interface energy includes what that gained; had the two crystals been their only source, with pure elements left over, the same cells would give 1.92 J/m², or less if those elements reacted in turn"]}, "run_times": ["structure search with the learned potential PET-MAD (240 atoms): 1,175 s on 16 vCPUs (Intel Xeon).", "r²SCAN relaxation in our DFT code (240 atoms): 719 s on 16 vCPUs (Intel Xeon).", "r²SCAN single point in our DFT code (240 atoms): 552 s on 16 vCPUs (AMD EPYC)."]}